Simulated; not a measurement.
{"formula": "ScB2", "space_group": "P6/mmm", "property": "a structure, formation energy and energy above competing phases from up to four learned potentials", "method": {"name": "a look by learned potentials, starting from the crystal as relaxed in r²SCAN", "program": "UPET 0.3.1; MACE 0.3.16; ASE 3.30", "run_in": "the learned potential PET-MAD", "as_run": ["Learned potentials relaxed the crystal again, with its symmetry kept, so the structure and all values here come from their relaxations and not from DFT's. They give no moments and no gap. This is PET-MAD's structure."], "in_general": "Up to four learned potentials, and not DFT, relax the crystal, its elements and its likeliest competing phases: PET-MAD 1.6 and PET-OMATPES, which learned r²SCAN, and PET-OMat and MACE-MPA-0, which learned PBE. The first that suits it gives the values. None has dispersion or tells magnetic orders apart. For nine in ten dense, nonmagnetic crystals, volume was within 1% of r²SCAN's, and energy above competing phases within 25 meV per atom. ASE relaxes each structure, and our own scripts compare their energies. A gas is taken as a solid, with a fixed correction to r²SCAN's gas in the potentials that learned that functional."}, "notes": ["potential | learned from | space group | volume (Å³ per atom) | formation energy (eV per atom) | height above the lowest mixture (meV per atom)", "Fixed settings of the potentials' relaxations of a crystal and its competing phases, unless a run says otherwise: BFGS moves the atoms and the cell together, in steps of up to 0.15 Å, until the forces are under 0.003 eV/Å or ten energies in a row lie within 0.04 meV per atom. It stops after 300 steps, or fewer in a cell of over 20 atoms, and has then settled only if its energy moved by under 2 meV per atom in the last fifth of those steps."], "structure": {"cell": {"a": 3.142, "c": 3.526}, "sites": [["Sc", "1a", 0, 0, 0], ["B", "2d", "1/3", "2/3", 0.5]], "relaxed_in": "r²SCAN", "starting_structure": "a measured one from the Crystallography Open Database"}, "values": {"volume_in_a_learned_potential_at_its_own_relaxed_structure_in_Å³_per_atom": 10.04, "formation_energy_in_a_learned_potential_at_its_own_relaxed_structures_in_eV_per_atom": -0.934, "energy_above_competing_phases_in_a_learned_potential_at_its_own_relaxed_structures_in_meV_per_atom": -495}, "notes_on_the_results": {"notes": ["Learned potentials relaxed the crystal again, with its symmetry kept, so the structure and all values here come from their relaxations and not from DFT's. They give no moments and no gap. This is PET-MAD's structure.", "Relaxed ScB₂: space group P6/mmm, 3 atoms in the primitive cell, 10.04 Å³ per atom, 3.67 g/cm³", "{\"group\": \"P6/mmm\", \"cell\": {\"a\": 3.133, \"c\": 3.545}, \"sites\": [[\"Sc\", \"1a\", 0, 0, 0], [\"B\", \"2d\", \"1/3\", \"2/3\", 0.5]]}", "Neighbours: Sc has 12 B at 2.53 Å and 8 Sc (6 at 3.13 and 2 at 3.54 Å). B has 3 B at 1.81 Å and 6 Sc at 2.53 Å.", "PET-MAD | r²SCAN | P6/mmm | 10.04 | −0.934 | −495", "PET-OMATPES | r²SCAN | P6/mmm | 10.10 | −0.895 | −455", "PET-OMat | PBE | P6/mmm | 10.06 | −0.830 | −451", "MACE-MPA-0 | PBE | P6/mmm | 10.02 | −0.859 | −453", "Each potential's energies are on its own scale. It relaxed the elements too, and the listed phase that was likeliest to compete: one compound of another formula. In PET-MAD the energy above these competing phases is −495 meV per atom, which is the height above the mixture.", "In each potential, the lowest mixture is 83% ScB₄ (structure by analogy, space group P4/mbm) and 17% elemental Sc (space group P6_3/mmc), by atoms.", "Relaxing the crystal took 2 steps in PET-MAD, 4 steps in PET-OMATPES (from PET-MAD's result), 2 steps in PET-OMat and 4 steps in MACE-MPA-0."]}, "run_times": {"this_calculation": ["The learned potentials MACE-MPA-0, PET-MAD, PET-OMat and PET-OMATPES, relaxation in each, 6 runs: from 17 s (3 atoms) to 46 s (20 atoms) on 4 vCPUs (AMD EPYC), summing to 2.9 min."]}}